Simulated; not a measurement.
{"material": "amorphous Al₀.₅Y₀.₅O₁.₀₉N₀.₂₇ on GaN", "family": "amorphous insulators on GaN and silicon carbide", "design": {"channel": "GaN", "host": "Y", "guest": "Al", "share": 0.5, "nitrogen": 0.2}, "what": "one periodic stack of amorphous Al₀.₅Y₀.₅O₁.₀₉N₀.₂₇ and GaN(0001), with two interfaces", "formula": "Al25Ga120Y25H18N136O60", "method": "Quenched from the melt with the learned potential PET-MAD, and partly relaxed in r²SCAN with the channel's inner planes held. The barriers use this stack's line-up, HSE06 edges for the channel, and dielectric-dependent PBE0 edges for the vibrating glass. The channel is two mirrored halves, whose backs are capped with hydrogen and face each other across a gap.", "check_against_measurements": {"summary": "Barriers for holes were compared with 18 photoemission values from three groups, mostly of simple oxides on GaN. A change of insulator within one group's values was 0.63 eV off, against 1.03 eV for predicting no change, but among the metal oxides alone it was hardly better than predicting no change. Barriers for electrons failed the same check (1.6 eV off, no better than no change), and oxynitrides, the interface's own dipole and the other properties are unchecked.", "properties": {"barrier for holes": {"bar": "missed, with an error in a change of 0.63 eV, where 0.5 was allowed and predicting no change gives 1.03", "least_change_taken_as_resolved": "0.65 eV"}}, "failed": {"barrier for electrons": "an error in a change of 1.63 eV, against a bar of 0.50 and 1.60 for predicting no change"}}, "known_limit": "Against 12 measured cases on GaN and SiC, ten of this method's conduction edges were within about 0.8 eV, as often high as low. MgO's was about 3 eV too low, and that of an oxide of Al and Ti 1.5 eV too high. So a change in the barrier for electrons between insulators was no better than predicting none.", "caveats": ["By our own rule, a cell is partly crystallised if its cations' strongest Bragg peak is over half a perfect crystal's. Glassy ones have 0.15 to 0.4 of it, and some lie between.", "The hybrid's gaps of these glasses can miss those of real films by about 2 eV either way. Silica's is 9.9 eV against a measured 8.9 (Afanas'ev and Stesmans, 2000), and MgO's barriers on GaN are 2.3 eV for holes and 0.1 for electrons, against a measured 1.2 and 2.8 (Supardan and colleagues, 2019)."], "against_photoemission": "This very pair wasn't compared. In the check's Al₂O₃ on GaN, the insulator's conduction edge over the channel's valence edge is 0.13 eV above the median of 3 series of measurements (whose values span 0.8 eV), and the barrier for holes is within 0.1 eV of the median of 2 series of measurements (whose values span 0.8 eV). In the check's Al₀.₆₄Ti₀.₃₆O₁.₆₈ on GaN, the insulator's conduction edge over the channel's valence edge is 1.55 eV above one group's measured value, and the barrier for holes is 0.66 eV above one group's measured value. Nitrogen moves the valence edge, and this design may miss by another amount.", "quench_ps": 13.8, "partly_crystallised": false, "strongest_bragg_peak_of_the_cations": 0.224, "barriers_ev": {"electrons": 0.909, "holes": 0.829}, "r2scan_gap_at_one_k_point_ev": 1.374, "largest_force_left_ev_angstrom": 0.344, "structure_from_learned_potential": {"lattice_angstrom": [[9.567, 5.524, 0.0], [-9.567, 5.524, 0.0], [0.0, 0.0, 47.466]], "sites_fractional": [["Ga", 0.9976, 0.5023, 0.5916], ["Ga", 0.1782, 0.8414, 0.5948], ["Ga", 0.0021, 0.0024, 0.5927], ["Ga", 0.1694, 0.3362, 0.5892], ["Ga", 0.3326, 0.6645, 0.5879], ["Ga", 0.3359, 0.1735, 0.5921], ["Ga", 0.5029, 0.4981, 0.5905], ["Ga", 0.6651, 0.8278, 0.5902], ["Ga", 0.505, 0.003, 0.5891], ["Ga", 0.6582, 0.3264, 0.5928], ["Ga", 0.8398, 0.6722, 0.5928], ["Ga", 0.8378, 0.17, 0.5912], ["N", 0.1649, 0.6694, 0.5779], ["N", 0.3378, 0.006, 0.5779], ["N", 0.1654, 0.1679, 0.5777], ["N", 0.3355, 0.4996, 0.5768], ["N", 0.5, 0.8313, 0.5764], ["N", 0.4995, 0.3334, 0.5763], ["N", 0.6712, 0.6653, 0.5773], ["N", 0.8346, 0.0003, 0.5786], ["N", 0.6731, 0.1662, 0.5768], ["N", 0.8301, 0.4994, 0.5793], ["N", 0.0089, 0.839, 0.5793], ["N", 0.0016, 0.3366, 0.5777], ["Ga", 0.1655, 0.6676, 0.5367], ["Ga", 0.3332, 0.0007, 0.5369], ["Ga", 0.1666, 0.1661, 0.5366], ["Ga", 0.3341, 0.4997, 0.5357], ["Ga", 0.5005, 0.8335, 0.5357], ["Ga", 0.4999, 0.3328, 0.5363], ["Ga", 0.6676, 0.6661, 0.5365], ["Ga", 0.8339, 0.0004, 0.5369], ["Ga", 0.6678, 0.1671, 0.5362], ["Ga", 0.832, 0.4997, 0.5374], ["Ga", 0.0017, 0.8342, 0.5375], ["Ga", 0.9997, 0.3338, 0.5363], ["N", 0.0, 0.5, 0.5229], ["N", 0.1667, 0.8333, 0.5229], ["N", 0.0, 0.0, 0.5229], ["N", 0.1667, 0.3333, 0.5229], ["N", 0.3333, 0.6667, 0.5229], ["N", 0.3333, 0.1667, 0.5229], ["N", 0.5, 0.5, 0.5229], ["N", 0.6667, 0.8333, 0.5229], ["N", 0.5, 0.0, 0.5229], ["N", 0.6667, 0.3333, 0.5229], ["N", 0.8333, 0.6667, 0.5229], ["N", 0.8333, 0.1667, 0.5229], ["Ga", 0.0, 0.5, 0.4817], ["Ga", 0.1667, 0.8333, 0.4817], ["Ga", 0.0, 0.0, 0.4817], ["Ga", 0.1667, 0.3333, 0.4817], ["Ga", 0.3333, 0.6667, 0.4817], ["Ga", 0.3333, 0.1667, 0.4817], ["Ga", 0.5, 0.5, 0.4817], ["Ga", 0.6667, 0.8333, 0.4817], ["Ga", 0.5, 0.0, 0.4817], ["Ga", 0.6667, 0.3333, 0.4817], ["Ga", 0.8333, 0.6667, 0.4817], ["Ga", 0.8333, 0.1667, 0.4817], ["N", 0.1667, 0.6667, 0.4682], ["N", 0.3333, 1.0, 0.4682], ["N", 0.1667, 0.1667, 0.4682], ["N", 0.3333, 0.5, 0.4682], ["N", 0.5, 0.8333, 0.4682], ["N", 0.5, 0.3333, 0.4682], ["N", 0.6667, 0.6667, 0.4682], ["N", 0.8333, 1.0, 0.4682], ["N", 0.6667, 0.1667, 0.4682], ["N", 0.8333, 0.5, 0.4682], ["N", 0.0, 0.8333, 0.4682], ["N", 1.0, 0.3333, 0.4682], ["Ga", 0.1667, 0.6667, 0.427], ["Ga", 0.3333, 1.0, 0.427], ["Ga", 0.1667, 0.1667, 0.427], ["Ga", 0.3333, 0.5, 0.427], ["Ga", 0.5, 0.8333, 0.427], ["Ga", 0.5, 0.3333, 0.427], ["Ga", 0.6667, 0.6667, 0.427], ["Ga", 0.8333, 1.0, 0.427], ["Ga", 0.6667, 0.1667, 0.427], ["Ga", 0.8333, 0.5, 0.427], ["Ga", 0.0, 0.8333, 0.427], ["Ga", 1.0, 0.3333, 0.427], ["N", 0.0, 0.5, 0.4135], ["N", 0.1667, 0.8333, 0.4135], ["N", 0.0, 0.0, 0.4135], ["N", 0.1667, 0.3333, 0.4135], ["N", 0.3333, 0.6667, 0.4135], ["N", 0.3333, 0.1667, 0.4135], ["N", 0.5, 0.5, 0.4135], ["N", 0.6667, 0.8333, 0.4135], ["N", 0.5, 0.0, 0.4135], ["N", 0.6667, 0.3333, 0.4135], ["N", 0.8333, 0.6667, 0.4135], ["N", 0.8333, 0.1667, 0.4135], ["Ga", 0.0, 0.5, 0.3722], ["Ga", 0.1667, 0.8333, 0.3722], ["Ga", 0.0, 0.0, 0.3722], ["Ga", 0.1667, 0.3333, 0.3722], ["Ga", 0.3333, 0.6667, 0.3722], ["Ga", 0.3333, 0.1667, 0.3722], ["Ga", 0.5, 0.5, 0.3722], ["Ga", 0.6667, 0.8333, 0.3722], ["Ga", 0.5, 0.0, 0.3722], ["Ga", 0.6667, 0.3333, 0.3722], ["Ga", 0.8333, 0.6667, 0.3722], ["Ga", 0.8333, 0.1667, 0.3722], ["N", 0.1667, 0.6667, 0.3588], ["N", 0.3333, 1.0, 0.3588], ["N", 0.1667, 0.1667, 0.3588], ["N", 0.3333, 0.5, 0.3588], ["N", 0.5, 0.8333, 0.3588], ["N", 0.5, 0.3333, 0.3588], ["N", 0.6667, 0.6667, 0.3588], ["N", 0.8333, 1.0, 0.3588], ["N", 0.6667, 0.1667, 0.3588], ["N", 0.8333, 0.5, 0.3588], ["N", 0.0, 0.8333, 0.3588], ["N", 1.0, 0.3333, 0.3588], ["H", 0.3333, 1.0, 0.3373], ["H", 0.1667, 0.1667, 0.3373], ["H", 0.3333, 0.5, 0.3373], ["H", 0.5, 0.8333, 0.3373], ["H", 0.6667, 0.6667, 0.3373], ["H", 0.6667, 0.1667, 0.3373], ["H", 0.8333, 0.5, 0.3373], ["H", 0.0, 0.8333, 0.3373], ["H", 1.0, 0.3333, 0.3373], ["Ga", 0.0001, 0.5052, 0.9977], ["Ga", 0.17, 0.8402, 0.9972], ["Ga", 0.9995, 0.0018, 0.9977], ["Ga", 0.1643, 0.3281, 0.0077], ["Ga", 0.3288, 0.6597, 0.9989], ["Ga", 0.3386, 0.179, 0.9978], ["Ga", 0.5055, 0.5051, 0.0021], ["Ga", 0.6654, 0.8348, 0.9974], ["Ga", 0.4991, 0.0014, 0.999], ["Ga", 0.6698, 0.3346, 0.0032], ["Ga", 0.8331, 0.6725, 0.0018], ["Ga", 0.8332, 0.1615, 0.001], ["N", 0.1666, 0.6684, 0.0124], ["N", 0.3356, 0.0078, 0.012], ["N", 0.168, 0.1646, 0.0147], ["N", 0.3328, 0.4973, 0.0139], ["N", 0.4946, 0.8309, 0.0121], ["N", 0.5044, 0.338, 0.0147], ["N", 0.6669, 0.6718, 0.0147], ["N", 0.833, 0.9986, 0.0142], ["N", 0.6676, 0.165, 0.0139], ["N", 0.836, 0.5031, 0.0138], ["N", 0.0039, 0.8383, 0.0134], ["N", 0.9989, 0.3362, 0.0121], ["Ga", 0.1668, 0.6677, 0.0537], ["Ga", 0.3333, 0.0007, 0.0536], ["Ga", 0.1667, 0.1635, 0.0555], ["Ga", 0.335, 0.5017, 0.0557], ["Ga", 0.5001, 0.8334, 0.0537], ["Ga", 0.4996, 0.3331, 0.0552], ["Ga", 0.6675, 0.6685, 0.0551], ["Ga", 0.8335, 0.9987, 0.0545], ["Ga", 0.666, 0.1653, 0.055], ["Ga", 0.8343, 0.5011, 0.0549], ["Ga", 0.0016, 0.8349, 0.0541], ["Ga", 0.9979, 0.3341, 0.0552], ["N", 0.0, 0.5, 0.0682], ["N", 0.1667, 0.8333, 0.0682], ["N", 0.0, 0.0, 0.0682], ["N", 0.1667, 0.3333, 0.0682], ["N", 0.3333, 0.6667, 0.0682], ["N", 0.3333, 0.1667, 0.0682], ["N", 0.5, 0.5, 0.0682], ["N", 0.6667, 0.8333, 0.0682], ["N", 0.5, 0.0, 0.0682], ["N", 0.6667, 0.3333, 0.0682], ["N", 0.8333, 0.6667, 0.0682], ["N", 0.8333, 0.1667, 0.0682], ["Ga", 0.0, 0.5, 0.1094], ["Ga", 0.1667, 0.8333, 0.1094], ["Ga", 0.0, 0.0, 0.1094], ["Ga", 0.1667, 0.3333, 0.1094], ["Ga", 0.3333, 0.6667, 0.1094], ["Ga", 0.3333, 0.1667, 0.1094], ["Ga", 0.5, 0.5, 0.1094], ["Ga", 0.6667, 0.8333, 0.1094], ["Ga", 0.5, 0.0, 0.1094], ["Ga", 0.6667, 0.3333, 0.1094], ["Ga", 0.8333, 0.6667, 0.1094], ["Ga", 0.8333, 0.1667, 0.1094], ["N", 0.1667, 0.6667, 0.1229], ["N", 0.3333, 1.0, 0.1229], ["N", 0.1667, 0.1667, 0.1229], ["N", 0.3333, 0.5, 0.1229], ["N", 0.5, 0.8333, 0.1229], ["N", 0.5, 0.3333, 0.1229], ["N", 0.6667, 0.6667, 0.1229], ["N", 0.8333, 1.0, 0.1229], ["N", 0.6667, 0.1667, 0.1229], ["N", 0.8333, 0.5, 0.1229], ["N", 0.0, 0.8333, 0.1229], ["N", 1.0, 0.3333, 0.1229], ["Ga", 0.1667, 0.6667, 0.1642], ["Ga", 0.3333, 1.0, 0.1642], ["Ga", 0.1667, 0.1667, 0.1642], ["Ga", 0.3333, 0.5, 0.1642], ["Ga", 0.5, 0.8333, 0.1642], ["Ga", 0.5, 0.3333, 0.1642], ["Ga", 0.6667, 0.6667, 0.1642], ["Ga", 0.8333, 1.0, 0.1642], ["Ga", 0.6667, 0.1667, 0.1642], ["Ga", 0.8333, 0.5, 0.1642], ["Ga", 0.0, 0.8333, 0.1642], ["Ga", 1.0, 0.3333, 0.1642], ["N", 0.0, 0.5, 0.1776], ["N", 0.1667, 0.8333, 0.1776], ["N", 0.0, 0.0, 0.1776], ["N", 0.1667, 0.3333, 0.1776], ["N", 0.3333, 0.6667, 0.1776], ["N", 0.3333, 0.1667, 0.1776], ["N", 0.5, 0.5, 0.1776], ["N", 0.6667, 0.8333, 0.1776], ["N", 0.5, 0.0, 0.1776], ["N", 0.6667, 0.3333, 0.1776], ["N", 0.8333, 0.6667, 0.1776], ["N", 0.8333, 0.1667, 0.1776], ["Ga", 0.0, 0.5, 0.2189], ["Ga", 0.1667, 0.8333, 0.2189], ["Ga", 0.0, 0.0, 0.2189], ["Ga", 0.1667, 0.3333, 0.2189], ["Ga", 0.3333, 0.6667, 0.2189], ["Ga", 0.3333, 0.1667, 0.2189], ["Ga", 0.5, 0.5, 0.2189], ["Ga", 0.6667, 0.8333, 0.2189], ["Ga", 0.5, 0.0, 0.2189], ["Ga", 0.6667, 0.3333, 0.2189], ["Ga", 0.8333, 0.6667, 0.2189], ["Ga", 0.8333, 0.1667, 0.2189], ["N", 0.1667, 0.6667, 0.2324], ["N", 0.3333, 1.0, 0.2324], ["N", 0.1667, 0.1667, 0.2324], ["N", 0.3333, 0.5, 0.2324], ["N", 0.5, 0.8333, 0.2324], ["N", 0.5, 0.3333, 0.2324], ["N", 0.6667, 0.6667, 0.2324], ["N", 0.8333, 1.0, 0.2324], ["N", 0.6667, 0.1667, 0.2324], ["N", 0.8333, 0.5, 0.2324], ["N", 0.0, 0.8333, 0.2324], ["N", 1.0, 0.3333, 0.2324], ["H", 0.3333, 1.0, 0.2538], ["H", 0.1667, 0.1667, 0.2538], ["H", 0.3333, 0.5, 0.2538], ["H", 0.5, 0.8333, 0.2538], ["H", 0.6667, 0.6667, 0.2538], ["H", 0.6667, 0.1667, 0.2538], ["H", 0.8333, 0.5, 0.2538], ["H", 0.0, 0.8333, 0.2538], ["H", 1.0, 0.3333, 0.2538], ["N", 0.2169, 0.8606, 0.6353], ["O", 0.4306, 0.7239, 0.7243], ["N", 0.0078, 0.0397, 0.9592], ["O", 0.9436, 0.659, 0.9132], ["N", 0.9723, 0.3555, 0.7623], ["Y", 0.1084, 0.7494, 0.8139], ["Y", 0.5069, 0.4443, 0.8824], ["Al", 0.0866, 0.7596, 0.8902], ["O", 0.4951, 0.4904, 0.6288], ["O", 0.8977, 0.4085, 0.699], ["O", 0.438, 0.3532, 0.8198], ["O", 0.8196, 0.9625, 0.9085], ["Al", 0.6974, 0.906, 0.7749], ["Y", 0.2003, 0.2779, 0.8155], ["N", 0.7818, 0.0126, 0.7432], ["O", 0.5228, 0.5116, 0.9628], ["O", 0.2662, 0.4669, 0.7873], ["Al", 0.4419, 0.097, 0.7744], ["O", 0.2882, 0.8034, 0.846], ["O", 0.5857, 0.2528, 0.7956], ["O", 0.9988, 0.4859, 0.6315], ["O", 0.8036, 0.8241, 0.7827], ["Y", 0.7922, 0.3509, 0.6567], ["O", 0.812, 0.1488, 0.9614], ["Y", 0.0389, 0.8531, 0.6554], ["O", 0.8575, 0.5946, 0.8161], ["O", 0.311, 0.6172, 0.9603], ["O", 0.737, 0.2198, 0.9145], ["Y", 0.1025, 0.805, 0.742], ["O", 0.1854, 0.6797, 0.9024], ["Al", 0.994, 0.967, 0.7729], ["Al", 0.408, 0.9753, 0.8375], ["Al", 0.5412, 0.2602, 0.8347], ["N", 0.6605, 0.4234, 0.8521], ["Al", 0.3826, 0.6529, 0.69], ["O", 0.8621, 0.7051, 0.6315], ["O", 0.8884, 0.6124, 0.7564], ["Al", 0.4868, 0.3449, 0.7832], ["Y", 0.671, 0.0275, 0.89], ["O", 0.1582, 0.3473, 0.6308], ["Y", 0.8904, 0.9144, 0.8673], ["O", 0.255, 0.3884, 0.729], ["Al", 0.1568, 0.5048, 0.6432], ["O", 0.0996, 0.351, 0.9102], ["Y", 0.3252, 0.6578, 0.8742], ["O", 0.0757, 0.2211, 0.6809], ["Al", 0.837, 0.002, 0.9468], ["O", 0.0338, 0.7543, 0.6978], ["O", 0.4302, 0.5745, 0.9044], ["Y", 0.0593, 0.368, 0.711], ["Al", 0.8964, 0.1657, 0.7686], ["O", 0.7751, 0.0129, 0.8522], ["Y", 0.6826, 0.9851, 0.6518], ["O", 0.5124, 0.0172, 0.9585], ["Al", 0.9928, 0.6843, 0.949], ["Y", 0.8437, 0.5654, 0.7081], ["O", 0.4676, 0.5606, 0.6823], ["Al", 0.3498, 0.8127, 0.6419], ["O", 0.6103, 0.4499, 0.9188], ["O", 0.3165, 0.187, 0.6301], ["N", 0.0946, 0.1189, 0.8556], ["O", 0.7187, 0.4961, 0.6731], ["Al", 0.7616, 0.6683, 0.7603], ["Y", 0.1847, 0.0471, 0.9373], ["O", 0.864, 0.1745, 0.6332], ["O", 0.7524, 0.911, 0.6883], ["Y", 0.2351, 0.1826, 0.7248], ["Al", 0.7457, 0.1132, 0.8282], ["O", 0.7552, 0.7238, 0.7263], ["Al", 0.0204, 0.1795, 0.6458], ["O", 0.8406, 0.6764, 0.963], ["O", 0.3888, 0.9582, 0.8001], ["O", 0.6566, 0.8095, 0.6285], ["N", 0.5962, 0.5272, 0.7738], ["Y", 0.6531, 0.5904, 0.8218], ["Al", 0.5316, 0.3591, 0.9499], ["N", 0.1679, 0.8373, 0.9568], ["O", 0.3508, 0.1948, 0.6877], ["Y", 0.6844, 0.682, 0.9343], ["O", 0.4368, 0.8191, 0.674], ["Al", 0.1365, 0.5103, 0.7791], ["O", 0.0209, 0.1288, 0.786], ["O", 0.7445, 0.0637, 0.7936], ["N", 0.6773, 0.8431, 0.9585], ["O", 0.6283, 0.1139, 0.6811], ["O", 0.0845, 0.8869, 0.7859], ["Y", 0.836, 0.4186, 0.7885], ["Al", 0.3882, 0.8306, 0.7726], ["Y", 0.3524, 0.8077, 0.9378], ["O", 0.3045, 0.6473, 0.6276], ["O", 0.4695, 0.8604, 0.897], ["N", 0.6166, 0.2633, 0.6292], ["O", 0.4548, 0.9832, 0.7494], ["Al", 0.1517, 0.2839, 0.8794], ["O", 0.2041, 0.533, 0.6792], ["Al", 0.0211, 0.4183, 0.8415], ["O", 0.9858, 0.5212, 0.9585], ["Y", 0.4431, 0.1157, 0.6536], ["Y", 0.6554, 0.6427, 0.655], ["N", 0.3561, 0.1938, 0.7645], ["Y", 0.421, 0.5623, 0.7524], ["Y", 0.9515, 0.4293, 0.9145], ["O", 0.9876, 0.7361, 0.8589], ["O", 0.0567, 0.5276, 0.8113], ["O", 0.0093, 0.0252, 0.6328], ["Al", 0.2385, 0.1049, 0.8725], ["O", 0.5197, 0.7861, 0.7793], ["N", 0.2052, 0.6993, 0.7694], ["Y", 0.5825, 0.9584, 0.7144], ["O", 0.6902, 0.6983, 0.8611], ["O", 0.3726, 0.1111, 0.8486], ["Al", 0.6714, 0.1713, 0.9492], ["O", 0.9503, 0.4773, 0.8682], ["Y", 0.2989, 0.427, 0.9365], ["Al", 0.8435, 0.9126, 0.7198], ["O", 0.8637, 0.2897, 0.8256], ["N", 0.0266, 0.9732, 0.7344], ["O", 0.4973, 0.9623, 0.6275], ["N", 0.2965, 0.2603, 0.8964], ["N", 0.3501, 0.2327, 0.9593], ["O", 0.6532, 0.3109, 0.9636], ["N", 0.1798, 0.4172, 0.8516], ["Al", 0.851, 0.55, 0.854], ["O", 0.5891, 0.0969, 0.8435], ["Y", 0.3395, 0.3508, 0.6599], ["O", 0.1694, 0.9466, 0.8935]]}, "structure_after_r2scan": {"lattice_angstrom": [[9.567, 5.524, 0.0], [-9.567, 5.524, 0.0], [0.0, 0.0, 47.466]], "sites_fractional": [["Ga", 0.0001, 0.5011, 0.5893], ["Ga", 0.1736, 0.8376, 0.5945], ["Ga", 0.0016, 0.0003, 0.5925], ["Ga", 0.1689, 0.3337, 0.5893], ["Ga", 0.3322, 0.6628, 0.5883], ["Ga", 0.3359, 0.1716, 0.5913], ["Ga", 0.5056, 0.5002, 0.5908], ["Ga", 0.6668, 0.8316, 0.591], ["Ga", 0.5009, 0.998, 0.5897], ["Ga", 0.6568, 0.3186, 0.5934], ["Ga", 0.8353, 0.6682, 0.5929], ["Ga", 0.8386, 0.1675, 0.5905], ["N", 0.1668, 0.6693, 0.5771], ["N", 0.3358, 0.0033, 0.5779], ["N", 0.1653, 0.1663, 0.5777], ["N", 0.3353, 0.4977, 0.5771], ["N", 0.4991, 0.8295, 0.5768], ["N", 0.5022, 0.3337, 0.5768], ["N", 0.6714, 0.6681, 0.5776], ["N", 0.836, 0.9988, 0.5778], ["N", 0.6701, 0.1607, 0.5771], ["N", 0.829, 0.4969, 0.5794], ["N", 0.0045, 0.8348, 0.5796], ["N", 0.0028, 0.3345, 0.577], ["Ga", 0.1664, 0.668, 0.5363], ["Ga", 0.333, 0.0002, 0.5369], ["Ga", 0.1664, 0.166, 0.5365], ["Ga", 0.334, 0.4995, 0.536], ["Ga", 0.5005, 0.8334, 0.536], ["Ga", 0.5005, 0.3332, 0.5365], ["Ga", 0.6678, 0.6669, 0.5367], ["Ga", 0.8339, 0.9998, 0.5367], ["Ga", 0.6672, 0.1663, 0.5363], ["Ga", 0.8313, 0.4993, 0.5374], ["Ga", 0.0009, 0.8334, 0.5376], ["Ga", 0.0, 0.3332, 0.5359], ["N", 0.0, 0.5, 0.5229], ["N", 0.1667, 0.8333, 0.5229], ["N", 0.0, 0.0, 0.5229], ["N", 0.1667, 0.3333, 0.5229], ["N", 0.3333, 0.6667, 0.5229], ["N", 0.3333, 0.1667, 0.5229], ["N", 0.5, 0.5, 0.5229], ["N", 0.6667, 0.8333, 0.5229], ["N", 0.5, 0.0, 0.5229], ["N", 0.6667, 0.3333, 0.5229], ["N", 0.8333, 0.6667, 0.5229], ["N", 0.8333, 0.1667, 0.5229], ["Ga", 0.0, 0.5, 0.4817], ["Ga", 0.1667, 0.8333, 0.4817], ["Ga", 0.0, 0.0, 0.4817], ["Ga", 0.1667, 0.3333, 0.4817], ["Ga", 0.3333, 0.6667, 0.4817], ["Ga", 0.3333, 0.1667, 0.4817], ["Ga", 0.5, 0.5, 0.4817], ["Ga", 0.6667, 0.8333, 0.4817], ["Ga", 0.5, 0.0, 0.4817], ["Ga", 0.6667, 0.3333, 0.4817], ["Ga", 0.8333, 0.6667, 0.4817], ["Ga", 0.8333, 0.1667, 0.4817], ["N", 0.1667, 0.6667, 0.4682], ["N", 0.3333, 1.0, 0.4682], ["N", 0.1667, 0.1667, 0.4682], ["N", 0.3333, 0.5, 0.4682], ["N", 0.5, 0.8333, 0.4682], ["N", 0.5, 0.3333, 0.4682], ["N", 0.6667, 0.6667, 0.4682], ["N", 0.8333, 1.0, 0.4682], ["N", 0.6667, 0.1667, 0.4682], ["N", 0.8333, 0.5, 0.4682], ["N", 0.0, 0.8333, 0.4682], ["N", 1.0, 0.3333, 0.4682], ["Ga", 0.1667, 0.6667, 0.427], ["Ga", 0.3333, 1.0, 0.427], ["Ga", 0.1667, 0.1667, 0.427], ["Ga", 0.3333, 0.5, 0.427], ["Ga", 0.5, 0.8333, 0.427], ["Ga", 0.5, 0.3333, 0.427], ["Ga", 0.6667, 0.6667, 0.427], ["Ga", 0.8333, 1.0, 0.427], ["Ga", 0.6667, 0.1667, 0.427], ["Ga", 0.8333, 0.5, 0.427], ["Ga", 0.0, 0.8333, 0.427], ["Ga", 1.0, 0.3333, 0.427], ["N", 0.0, 0.5, 0.4135], ["N", 0.1667, 0.8333, 0.4135], ["N", 0.0, 0.0, 0.4135], ["N", 0.1667, 0.3333, 0.4135], ["N", 0.3333, 0.6667, 0.4135], ["N", 0.3333, 0.1667, 0.4135], ["N", 0.5, 0.5, 0.4135], ["N", 0.6667, 0.8333, 0.4135], ["N", 0.5, 0.0, 0.4135], ["N", 0.6667, 0.3333, 0.4135], ["N", 0.8333, 0.6667, 0.4135], ["N", 0.8333, 0.1667, 0.4135], ["Ga", 0.0, 0.5, 0.3722], ["Ga", 0.1667, 0.8333, 0.3722], ["Ga", 0.0, 0.0, 0.3722], ["Ga", 0.1667, 0.3333, 0.3722], ["Ga", 0.3333, 0.6667, 0.3722], ["Ga", 0.3333, 0.1667, 0.3722], ["Ga", 0.5, 0.5, 0.3722], ["Ga", 0.6667, 0.8333, 0.3722], ["Ga", 0.5, 0.0, 0.3722], ["Ga", 0.6667, 0.3333, 0.3722], ["Ga", 0.8333, 0.6667, 0.3722], ["Ga", 0.8333, 0.1667, 0.3722], ["N", 0.1667, 0.6667, 0.3588], ["N", 0.3333, 1.0, 0.3588], ["N", 0.1667, 0.1667, 0.3588], ["N", 0.3333, 0.5, 0.3588], ["N", 0.5, 0.8333, 0.3588], ["N", 0.5, 0.3333, 0.3588], ["N", 0.6667, 0.6667, 0.3588], ["N", 0.8333, 1.0, 0.3588], ["N", 0.6667, 0.1667, 0.3588], ["N", 0.8333, 0.5, 0.3588], ["N", 0.0, 0.8333, 0.3588], ["N", 1.0, 0.3333, 0.3588], ["H", 0.3333, 1.0, 0.3373], ["H", 0.1667, 0.1667, 0.3373], ["H", 0.3333, 0.5, 0.3373], ["H", 0.5, 0.8333, 0.3373], ["H", 0.6667, 0.6667, 0.3373], ["H", 0.6667, 0.1667, 0.3373], ["H", 0.8333, 0.5, 0.3373], ["H", 0.0, 0.8333, 0.3373], ["H", 1.0, 0.3333, 0.3373], ["Ga", 0.9978, 0.5049, 0.9969], ["Ga", 0.1669, 0.8395, 0.9974], ["Ga", 0.9967, 0.0016, 0.9973], ["Ga", 0.1636, 0.3279, 0.0074], ["Ga", 0.3264, 0.6573, 0.999], ["Ga", 0.3365, 0.1775, 0.9975], ["Ga", 0.5049, 0.5048, 0.0016], ["Ga", 0.6641, 0.8329, 0.9971], ["Ga", 0.4958, 0.9979, 0.9992], ["Ga", 0.6676, 0.3327, 0.0027], ["Ga", 0.8317, 0.6704, 0.0036], ["Ga", 0.8311, 0.1609, 0.0004], ["N", 0.1641, 0.667, 0.0122], ["N", 0.3338, 0.0063, 0.0121], ["N", 0.1661, 0.1637, 0.0144], ["N", 0.3325, 0.4966, 0.014], ["N", 0.4928, 0.8288, 0.012], ["N", 0.5031, 0.3369, 0.0144], ["N", 0.6651, 0.6706, 0.015], ["N", 0.8313, 0.9988, 0.014], ["N", 0.6653, 0.1633, 0.0136], ["N", 0.8342, 0.4996, 0.014], ["N", 0.0022, 0.8387, 0.0137], ["N", 0.9977, 0.336, 0.0115], ["Ga", 0.1662, 0.6675, 0.0536], ["Ga", 0.3331, 0.0007, 0.0535], ["Ga", 0.1665, 0.1633, 0.0552], ["Ga", 0.3351, 0.5016, 0.0556], ["Ga", 0.4998, 0.8331, 0.0536], ["Ga", 0.4996, 0.3331, 0.055], ["Ga", 0.6667, 0.6683, 0.0552], ["Ga", 0.8332, 0.9986, 0.0543], ["Ga", 0.6657, 0.1651, 0.0548], ["Ga", 0.8339, 0.5001, 0.0549], ["Ga", 0.0017, 0.8354, 0.0543], ["Ga", 0.9975, 0.3341, 0.0548], ["N", 0.0, 0.5, 0.0682], ["N", 0.1667, 0.8333, 0.0682], ["N", 0.0, 0.0, 0.0682], ["N", 0.1667, 0.3333, 0.0682], ["N", 0.3333, 0.6667, 0.0682], ["N", 0.3333, 0.1667, 0.0682], ["N", 0.5, 0.5, 0.0682], ["N", 0.6667, 0.8333, 0.0682], ["N", 0.5, 0.0, 0.0682], ["N", 0.6667, 0.3333, 0.0682], ["N", 0.8333, 0.6667, 0.0682], ["N", 0.8333, 0.1667, 0.0682], ["Ga", 0.0, 0.5, 0.1094], ["Ga", 0.1667, 0.8333, 0.1094], ["Ga", 0.0, 0.0, 0.1094], ["Ga", 0.1667, 0.3333, 0.1094], ["Ga", 0.3333, 0.6667, 0.1094], ["Ga", 0.3333, 0.1667, 0.1094], ["Ga", 0.5, 0.5, 0.1094], ["Ga", 0.6667, 0.8333, 0.1094], ["Ga", 0.5, 0.0, 0.1094], ["Ga", 0.6667, 0.3333, 0.1094], ["Ga", 0.8333, 0.6667, 0.1094], ["Ga", 0.8333, 0.1667, 0.1094], ["N", 0.1667, 0.6667, 0.1229], ["N", 0.3333, 1.0, 0.1229], ["N", 0.1667, 0.1667, 0.1229], ["N", 0.3333, 0.5, 0.1229], ["N", 0.5, 0.8333, 0.1229], ["N", 0.5, 0.3333, 0.1229], ["N", 0.6667, 0.6667, 0.1229], ["N", 0.8333, 1.0, 0.1229], ["N", 0.6667, 0.1667, 0.1229], ["N", 0.8333, 0.5, 0.1229], ["N", 0.0, 0.8333, 0.1229], ["N", 1.0, 0.3333, 0.1229], ["Ga", 0.1667, 0.6667, 0.1642], ["Ga", 0.3333, 1.0, 0.1642], ["Ga", 0.1667, 0.1667, 0.1642], ["Ga", 0.3333, 0.5, 0.1642], ["Ga", 0.5, 0.8333, 0.1642], ["Ga", 0.5, 0.3333, 0.1642], ["Ga", 0.6667, 0.6667, 0.1642], ["Ga", 0.8333, 1.0, 0.1642], ["Ga", 0.6667, 0.1667, 0.1642], ["Ga", 0.8333, 0.5, 0.1642], ["Ga", 0.0, 0.8333, 0.1642], ["Ga", 1.0, 0.3333, 0.1642], ["N", 0.0, 0.5, 0.1776], ["N", 0.1667, 0.8333, 0.1776], ["N", 0.0, 0.0, 0.1776], ["N", 0.1667, 0.3333, 0.1776], ["N", 0.3333, 0.6667, 0.1776], ["N", 0.3333, 0.1667, 0.1776], ["N", 0.5, 0.5, 0.1776], ["N", 0.6667, 0.8333, 0.1776], ["N", 0.5, 0.0, 0.1776], ["N", 0.6667, 0.3333, 0.1776], ["N", 0.8333, 0.6667, 0.1776], ["N", 0.8333, 0.1667, 0.1776], ["Ga", 0.0, 0.5, 0.2189], ["Ga", 0.1667, 0.8333, 0.2189], ["Ga", 0.0, 0.0, 0.2189], ["Ga", 0.1667, 0.3333, 0.2189], ["Ga", 0.3333, 0.6667, 0.2189], ["Ga", 0.3333, 0.1667, 0.2189], ["Ga", 0.5, 0.5, 0.2189], ["Ga", 0.6667, 0.8333, 0.2189], ["Ga", 0.5, 0.0, 0.2189], ["Ga", 0.6667, 0.3333, 0.2189], ["Ga", 0.8333, 0.6667, 0.2189], ["Ga", 0.8333, 0.1667, 0.2189], ["N", 0.1667, 0.6667, 0.2324], ["N", 0.3333, 1.0, 0.2324], ["N", 0.1667, 0.1667, 0.2324], ["N", 0.3333, 0.5, 0.2324], ["N", 0.5, 0.8333, 0.2324], ["N", 0.5, 0.3333, 0.2324], ["N", 0.6667, 0.6667, 0.2324], ["N", 0.8333, 1.0, 0.2324], ["N", 0.6667, 0.1667, 0.2324], ["N", 0.8333, 0.5, 0.2324], ["N", 0.0, 0.8333, 0.2324], ["N", 1.0, 0.3333, 0.2324], ["H", 0.3333, 1.0, 0.2538], ["H", 0.1667, 0.1667, 0.2538], ["H", 0.3333, 0.5, 0.2538], ["H", 0.5, 0.8333, 0.2538], ["H", 0.6667, 0.6667, 0.2538], ["H", 0.6667, 0.1667, 0.2538], ["H", 0.8333, 0.5, 0.2538], ["H", 0.0, 0.8333, 0.2538], ["H", 1.0, 0.3333, 0.2538], ["N", 0.1964, 0.8451, 0.6348], ["O", 0.3859, 0.7003, 0.7256], ["N", 0.0026, 0.0395, 0.9587], ["O", 0.9213, 0.6921, 0.9149], ["N", 0.9222, 0.3399, 0.7618], ["Y", 0.0724, 0.7364, 0.8139], ["Y", 0.4916, 0.4426, 0.883], ["Al", 0.0609, 0.7573, 0.8901], ["O", 0.509, 0.5123, 0.6288], ["O", 0.8671, 0.4077, 0.6918], ["O", 0.394, 0.3394, 0.8178], ["O", 0.8047, 0.9525, 0.9082], ["Al", 0.6589, 0.889, 0.7753], ["Y", 0.1549, 0.2629, 0.8164], ["N", 0.745, 0.9933, 0.7433], ["O", 0.5217, 0.5099, 0.9626], ["O", 0.2157, 0.4461, 0.7872], ["Al", 0.3977, 0.0769, 0.774], ["O", 0.2486, 0.7882, 0.8469], ["O", 0.5405, 0.233, 0.7956], ["O", 0.0043, 0.4896, 0.6284], ["O", 0.7649, 0.8073, 0.7828], ["Y", 0.806, 0.4501, 0.6499], ["O", 0.805, 0.146, 0.9609], ["Y", 0.0255, 0.8407, 0.6565], ["O", 0.821, 0.5882, 0.8163], ["O", 0.3008, 0.6097, 0.9606], ["O", 0.7152, 0.1995, 0.9136], ["Y", 0.0602, 0.7855, 0.7422], ["O", 0.1431, 0.6633, 0.9039], ["Al", 0.9595, 0.9557, 0.7722], ["Al", 0.3747, 0.9585, 0.838], ["Al", 0.4932, 0.2542, 0.8327], ["N", 0.6224, 0.409, 0.8495], ["Al", 0.3423, 0.6377, 0.691], ["O", 0.8475, 0.6756, 0.6329], ["O", 0.8479, 0.5967, 0.7574], ["Al", 0.4455, 0.3277, 0.7814], ["Y", 0.642, 0.0037, 0.8893], ["O", 0.1598, 0.3416, 0.6318], ["Y", 0.8744, 0.9028, 0.868], ["O", 0.211, 0.3743, 0.7279], ["Al", 0.1518, 0.498, 0.6425], ["O", 0.0773, 0.34, 0.9116], ["Y", 0.2813, 0.6389, 0.8749], ["O", 0.0279, 0.196, 0.6819], ["Al", 0.8301, 0.9988, 0.9462], ["O", 0.9838, 0.7237, 0.6981], ["O", 0.3916, 0.5573, 0.9018], ["Y", 0.014, 0.3509, 0.7085], ["Al", 0.8545, 0.1498, 0.7682], ["O", 0.7506, 0.9885, 0.8517], ["Y", 0.6836, 0.0135, 0.6532], ["O", 0.5027, 0.0067, 0.9587], ["Al", 0.9875, 0.6857, 0.9487], ["Y", 0.7922, 0.5333, 0.7112], ["O", 0.44, 0.5626, 0.6812], ["Al", 0.3361, 0.8092, 0.6425], ["O", 0.603, 0.4477, 0.9183], ["O", 0.3347, 0.1968, 0.629], ["N", 0.0709, 0.1102, 0.8564], ["O", 0.6689, 0.5008, 0.6763], ["Al", 0.7221, 0.6544, 0.7603], ["Y", 0.1772, 0.0442, 0.9368], ["O", 0.8692, 0.163, 0.6297], ["O", 0.7244, 0.8933, 0.687], ["Y", 0.1985, 0.1719, 0.7223], ["Al", 0.7128, 0.0887, 0.8291], ["O", 0.721, 0.7107, 0.7262], ["Al", 0.0173, 0.1705, 0.6456], ["O", 0.8369, 0.6673, 0.9654], ["O", 0.3464, 0.9401, 0.8005], ["O", 0.6634, 0.8346, 0.6293], ["N", 0.5558, 0.5106, 0.7727], ["Y", 0.6153, 0.5806, 0.8205], ["Al", 0.5266, 0.357, 0.9497], ["N", 0.1616, 0.8369, 0.9571], ["O", 0.3314, 0.1923, 0.6869], ["Y", 0.701, 0.6816, 0.9347], ["O", 0.3979, 0.8043, 0.6761], ["Al", 0.0876, 0.4918, 0.7791], ["O", 0.9822, 0.1156, 0.7854], ["O", 0.7073, 0.0467, 0.7938], ["N", 0.6773, 0.8374, 0.9585], ["O", 0.5872, 0.0845, 0.685], ["O", 0.0476, 0.874, 0.7856], ["Y", 0.7915, 0.3998, 0.7912], ["Al", 0.3469, 0.8125, 0.7735], ["Y", 0.3353, 0.7978, 0.9383], ["O", 0.3012, 0.6452, 0.6279], ["O", 0.437, 0.8415, 0.8971], ["N", 0.6374, 0.2691, 0.6312], ["O", 0.4127, 0.9619, 0.7497], ["Al", 0.1262, 0.2737, 0.8803], ["O", 0.1698, 0.5186, 0.6791], ["Al", 0.9777, 0.4042, 0.843], ["O", 0.978, 0.5199, 0.9571], ["Y", 0.4511, 0.1259, 0.656], ["Y", 0.6421, 0.6737, 0.6597], ["N", 0.3213, 0.1789, 0.7615], ["Y", 0.3726, 0.5412, 0.7536], ["Y", 0.9285, 0.4114, 0.9147], ["O", 0.9601, 0.7305, 0.8589], ["O", 0.0118, 0.5095, 0.812], ["O", 0.0157, 0.019, 0.6327], ["Al", 0.2177, 0.0996, 0.8723], ["O", 0.4804, 0.7695, 0.7801], ["N", 0.1636, 0.6809, 0.7696], ["Y", 0.5396, 0.9309, 0.7156], ["O", 0.6729, 0.6731, 0.8621], ["O", 0.3456, 0.1004, 0.8477], ["Al", 0.659, 0.1604, 0.9488], ["O", 0.9071, 0.469, 0.8693], ["Y", 0.2846, 0.4184, 0.9359], ["Al", 0.8109, 0.8987, 0.7197], ["O", 0.8242, 0.2679, 0.8276], ["N", 0.9932, 0.9593, 0.7338], ["O", 0.4855, 0.9616, 0.6288], ["N", 0.2766, 0.2546, 0.8963], ["N", 0.3457, 0.2284, 0.9589], ["O", 0.6475, 0.3052, 0.9629], ["N", 0.1362, 0.402, 0.8529], ["Al", 0.81, 0.547, 0.8543], ["O", 0.5541, 0.0526, 0.8455], ["Y", 0.3577, 0.3619, 0.658], ["O", 0.1553, 0.9431, 0.8929]]}, "definitions": "The barrier for holes is the channel's valence edge less the insulator's, and that for electrons is the insulator's conduction edge less the channel's. By our own rule, the glass's valence edge passes over one filled level for every 20 anions, which in oxides usually puts it 0.2 to 0.7 eV under the highest, and with nitrogen can put it further. Its conduction edge passes over up to as many empty levels that are spread over fewer than ten atoms.", "run_times": ["r²SCAN and HSE06 on the channel's crystal (4 atoms): 11 s on 16 vCPUs (Intel Xeon).", "melt, quench and vibrations of the glass with PET-MAD, 6 runs (109 atoms): 2,263 to 2,664 s each on 4 vCPUs (AMD EPYC).", "r²SCAN relaxation of the glass in the DFT code, 6 runs (109 atoms): 154 to 628 s each on 16 vCPUs (AMD EPYC, Intel Xeon).", "levels of the glass in the DFT code, once with HSE06 and twice with dielectric-dependent PBE0, 6 runs (109 atoms): 159 to 283 s each on 16 vCPUs (AMD EPYC).", "melt and quench of the insulator on the channel with PET-MAD, 10 runs (294 atoms): 724 to 4,471 s each on 16 vCPUs (AMD EPYC, Intel Xeon).", "r²SCAN relaxation of the stack in the DFT code, 10 runs (384 atoms): 407 to 1,516 s each on 16 vCPUs (AMD EPYC, Intel Xeon)."]}